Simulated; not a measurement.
{"formula": "ScRhZn", "space_group": "Cmcm", "property": "optical response and colour of a metal", "method": {"name": "r²SCAN", "program": "dft", "known_error": "In our tests on 21 metals, its reflectance near 633 nm missed the measured one by 4 percentage points in the median, but by 19 to 28 in copper, TiN and AuAl₂, and in an earlier test by 38 in VN."}, "notes": ["The spectrum is that of independent particles, without local fields or spin–orbit coupling. The free electrons' damping isn't calculated, but taken as 0.1 eV. The transitions between bands are smeared by 0.1 eV, and their lifetimes, which would smooth peaks and dips, are left out.", "A reflectance is a flat surface's at normal incidence, and the colour is that of its mirror reflection in daylight. They and ε are means over polarisations. The film is free-standing and has that mean ε, and the sunlight is AM1.5G. The sphere is far smaller than the wavelength, and a value for a range is a mean over photon energy. The dip is the lowest clear local minimum from 390 to 750 nm, and its place is only rough.", "The lowest plasmon is taken as the first energy at which ε₁ rises through zero with an ε₂ under 2, or under 5 if that zero is sharp. The strongest peak of energy loss can lie far higher. Over 8 eV ε₁ often grazes zero, so the plasmon can be many eV wide, and another zero could have counted. Its energy hasn't been tested against measurement."], "structure": {"cell": {"a": 4.133, "b": 9.072, "c": 5.287}, "sites": [["Sc", "4c", 0, 0.2902, 0.25], ["Rh", "4c", 0, 0.592, 0.25], ["Zn", "4a", 0, 0, 0]], "relaxed_in": "r²SCAN", "starting_structure": "a calculated one, made by putting other elements into a structure from the Materials Project or the Crystallography Open Database and relaxing it with the learned potential PET-OMat"}, "values": {"unscreened_plasma_energy_of_free_electrons_eV": 4.7, "least_unscreened_plasma_energy_over_polarisations_eV": 3.86, "polarisation_of_plasmon_and_onset": "along a", "lowest_plasmon_eV": 13.08, "interband_onset_eV": null, "reflectance_percent": {"450 nm": 42, "550 nm": 48, "633 nm": 52, "650 nm": 52}, "permittivity_at_633_nm": {"ε1": -0.69, "ε2": 15}, "dip_in_reflectance": {"wavelength_nm": 460, "reflectance_percent": 42}, "interband_ε2": {"0.5 eV": 92, "0.75 eV": 43, "1 eV": 24, "1.25 eV": 15, "1.5 eV": 14, "2 eV": 14, "3 eV": 16, "5 eV": 9.1}, "plasmonic_quality_−ε1/ε2_at_633_nm": 0.05, "colour_CIELAB": {"L*": 75, "a*": 0, "b*": 6, "C*": 6}, "sunlight_absorbed_by_an_opaque_piece_percent": 41, "daylight_through_a_10_nm_film_percent": 31, "width_of_hyperbolic_range_eV": 0.0, "absorption_of_a_small_sphere_in_water_um2_per_um3": {"400 to 700 nm": 17, "700 to 1350 nm": 6.6}, "mean_interband_ε2_from_800_to_2500_nm": 32}, "ground_state": {"method": "r²SCAN", "program": "dft", "energy_above_hull_meV_per_atom": 53, "magnetic_order": "none"}, "notes_on_the_results": {"notes": ["The free electrons' plasma energy is 4.70 eV (5.3 along a, 3.9 along b and 4.9 along c). The plasmon is given for light polarised along a, where the crystal conducts best. That polarisation's ε₁ first rises through zero at 2.51 eV, but with an ε₂ of 9.2 that is too damped to count as a plasmon. The lowest zero that is sharp, or has little loss, is the plasmon at 13.08 eV.", "Up to 8 eV, the mean ε₂ of the transitions between bands has a local peak of 16 at 3.1 eV. For light polarised along a, the ε₂ of the transitions between bands is already over 1 at 0.3 eV, the lowest energy that is looked at, so no onset is given. A clear window, in which it stays under 1 just above the plasmon, is looked for only where the plasmon lies under 5 eV.", "At 633 nm, by axis, ε is −4.6 + 11i along a, 2.2 + 17i along b and 0.31 + 18i along c. Depending on the polarisation, it reflects 54% along a, 49% along b and 52% along c, a contrast of 6 points by the unrounded values.", "Between 0.5 and 5 eV, a small sphere of it in water absorbs with its most prominent peak at 2.56 eV, where its cross-section for each volume is 20 μm² per μm³ and ε is 0.88 + 9.2i for the polarisation that absorbs most. By 5 eV that cross-section has risen further, to 59. The sphere's plasmon needs ε₁ near −3.5 and a small ε₂.", "From 1.38 eV to 2.68 eV, ε₁ is negative for one polarisation and positive for another, and that is the widest of several such stretches. But to count as hyperbolic it has to be larger in size than ε₂ in both, and no such range is 0.05 eV wide. Within that stretch it comes nearest at 1.64 eV, where ε is −11 + 10i along a, 6.2 + 16i along b and −0.44 + 18i along c."]}, "run_times": {"this_property": ["r²SCAN single point with independent-particle optics (6 atoms, 600 k-points, 51 empty bands, k·p interpolation between the k-points): 7.8 min on 4 vCPUs (AMD EPYC)."]}}